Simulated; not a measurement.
{"formula": "Cs5OBrCl2", "space_group": "Immm", "property": "Bader charges", "method": {"name": "r²SCAN+rVV10, with Bader's analysis of the density", "program": "our DFT code", "known_error": "In our tests on over 100 crystals, our DFT code's and VASP's mean charges of an element differed by 0.01 e in the median, and by about 0.3 e at most, in perchlorates, where our DFT code's match a calculation with all the electrons."}, "notes": ["A Bader charge is not an oxidation state: in a salt it's usually smaller, and in an alloy it also counts how the atoms share the space.", "Our own script averages the atoms' charges, and gives any maximum of the density on a bond between two like atoms of a non-metal or metalloid to those atoms."], "caution": "The crystal's structure or ground state is in some doubt; see the notes after the results.", "values": {"mean_charges_e": {"Cs": 0.81, "O": -1.47, "Br": -0.85, "Cl": -0.86}, "mean_basin_volumes_Å3": {"Cs": 38.3, "O": 17.8, "Br": 50.9, "Cl": 39.3}}, "structure": {"cell": {"a": 5.543, "b": 7.87, "c": 16.663}, "sites": [["Cs", "2a", 0, 0, 0], ["Cs", "8l", 0, 0.2548, 0.3761], ["O", "2b", 0, 0.5, 0.5], ["Br", "2d", 0.5, 0, 0.5], ["Cl", "4i", 0, 0, 0.203]], "relaxed_in": "r²SCAN+rVV10", "starting_structure": "a calculated one from the Alexandria database"}, "ground_state": {"method": "r²SCAN+rVV10", "program": "our DFT code", "energy_above_hull_meV_per_atom": 62, "magnetic_order": "none"}, "notes_on_the_results": {"notes": ["The basins leave out 7% of the cell, where the density is under 0.001 electrons per bohr³.", "The remaining notes are on the crystal's structure and ground state.", "At its size, the gap in r²SCAN+rVV10 is typically 20 to 40% too narrow, by our tests, and can be under half the real one."]}, "run_times": {"this_property": ["Our DFT code, r²SCAN+rVV10 single point with Bader charges (9 atoms, 120 k-points): 51 s on 4 vCPUs (Intel Xeon)."]}}